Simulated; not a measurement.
{"title": "an adsorbed WOF₃ taking F from the terrace, and leaving as WOF₄, on W(110) with 9 F on the cell's terrace", "sort": "a metal adatom's uptake of a ligand, and its desorption", "process": "chemical etching, by neutral molecules or atoms in a vacuum, with no ions, light or solvent", "equation": "*WOF₃ + *F → WOF₄(g)", "notation": "A star marks an atom or group that is bound to the metal, and (g) one molecule in the gas. The adatom is written with every ligand that touches it, whether or not that also touches the terrace.", "surface": "W(110), with one W adatom as *WOF₃, and 9 further F on the terrace in each cell (8.0 per nm²). A learned potential relaxed 240 arrangements, and DFT 3 of the lowest that have just those ligands on the adatom, a further F near it and a whole terrace. The lowest that kept those ligands and the terrace in DFT began the search for paths. But the energies count from a form that r²SCAN+rVV10 puts about 0.21 eV lower. It came from a later check, which compared the minima that DFT had already met with any new ones that a learned potential proposed and DFT relaxed, with the further F at any distance. Another may be lower still.", "series": [{"series": "A metal's adatom takes a ligand from the terrace and desorbs (the element that it takes: F; the atoms of that element that it already has: 3; its other ligands, which are O atoms: 1; the atoms of that element on the cell's terrace: 9)", "what_changes": "the metal and its face", "here": "W on W(110)"}, {"series": "A metal's adatom takes a ligand from the terrace and desorbs (the metal and its face: W on W(110); the element that it takes: F; its other ligands, which are O atoms: 1; the atoms of that element on the cell's terrace: 9)", "what_changes": "the atoms of that element that it already has", "here": 3}, {"series": "A metal's adatom takes a ligand from the terrace and desorbs (the metal and its face: W on W(110); the element that it takes: F; the atoms of that element that it already has: 3; the atoms of that element on the cell's terrace: 9)", "what_changes": "its other ligands, which are O atoms", "here": 1}, {"series": "A metal's adatom takes a ligand from the terrace and desorbs (the metal and its face: W on W(110); the element that it takes: F; the atoms of that element that it already has: 3; its other ligands, which are O atoms: 1)", "what_changes": "the atoms of that element on the cell's terrace", "here": 9}], "method": {"slab": "The slab was cut from the bulk crystal, with 4 atomic layers. The lowest 2 are held at the bulk's places. For this record DFT relaxed all but the 32 held atoms of the slab's 78 (W₆₅OF₁₂), in a periodic cell of 10.95 by 10.95 Å at 109° (1.13 nm²) that is 22.5 Å high.", "dft": "Plane-wave PAW DFT, with a cutoff of 570 eV (around which the plane waves fade out), a 3×3 mesh of k-points centred on Γ, Gaussian smearing of 0.2 eV and a dipole correction. Each gas is one molecule in a box, at the same cutoff. Structures were converged on r²SCAN+rVV10's own forces, to 0.03 eV/Å unless a doubt says otherwise, by our optimiser, in which a learned potential only chooses the next point. Each energy is then a single point with a search for lower electronic states, magnetic ones included. The values in rev-vdW-DF2 and RPBE are such single points on r²SCAN+rVV10's structures, and not those methods' own minima or saddles. RPBE has no dispersion term, so can put a state that dispersion binds, as it does a large adsorbed molecule, far too high.", "search": "Paths were searched with the potential PET-MAD (PET-MAD-S 1.6, learned from r²SCAN without spin), with D3(BJ) added. From 8 choices of reacting atoms it relaxed 390 poses with the bonds half made, tried to climb from 30 of them to saddles, and drove the bonds from 40 other starts, and found 23 paths, repeats included. The choices were of these sorts: with F pulled along the terrace; with F pulled off the terrace. 5 of the lowest paths were then tried in DFT. Each saddle has a negative curvature in DFT, and was followed down on both sides. A lower path, or another reaction altogether, may exist. Beside those counts, a second search from 63 new starts, with another learned potential, offered DFT two further paths. DFT's choice at that stage came from it. A further search with the first potential set a terrace's F down all around the group, and pulled it in from 8 places where it came to rest. That gave no path, or none that looked clearly better, for DFT to follow. The path from those searches leaves out a move of over 1 Å on the terrace. So a learned potential tried 238 hops, turns and uptakes, in search of a whole route, with any minima that the terrace's symmetry or an exchange of like atoms relates taken as one. DFT sized 1 route, by a few steps of relaxation at new minima, and across the proposed modes of new saddles. The record gives the best that DFT then followed, with each saddle converged and followed down on both sides. Not every saddle's vibrations were calculated, and at those without, only a few directions were tested for a second negative curvature.", "zero_point_terms": "They are harmonic, from the vibrations of 9 atoms at and around the reacting bonds, with all the others held.", "warnings": "The optimiser's points go through the program's interface for dynamics, which can warn of a trajectory's energy whenever the search jumps to an unrelated structure. A real change of electronic state at a given structure shows against its single point, and is then listed as a doubt."}, "known_errors": ["This sort of step hasn't been checked against measurements. In a related check of 14 measured bonds of H, O, Cl and I atoms to metals, r²SCAN+rVV10 overbound by a mean 12% (28% in the four with a halogen), where RPBE erred by 5%.", "In 25 such steps whose site and path were searched again, from other seeds and harder, the barrier moved by a mean 0.09 eV (16%). It fell by 0.1 to 0.2 eV in four, and rose by 0.1 to 0.5 eV in six. ", "Energies are electronic ones, extrapolated to no smearing, with no zero-point, thermal or entropy terms and no spin–orbit coupling. They hold for this slab and coverage, and the slab's size wasn't varied for this case.", "The adatom stands for one that a step edge, an ion or earlier etching has supplied, and the cost of making it isn't included. Real metals often etch through a thicker reacted layer, or as dimers and trimers, which weren't calculated."], "reacting_bonds": {"mechanism_searched": "The adatom binds one more F, which may also stay bound to the terrace. The path ends at the adsorbed WOF₄, if that has a minimum, and the desorption is then given only as an energy.", "bonds_to_form": ["W65–F72"], "bonds_free_to_break_or_stay": ["W55–F72", "W59–F72"]}, "outcome": "Three saddles were found on the path. The step's largest rise is from the surface before the step to the products apart. The path's end is barely a minimum, and would hardly last. At the path's end the new ligand is on 1 terrace atom.", "values": [{"quantity": "barrier", "definition": "The energy of saddle 3 less that of the surface before the step. It's the path's largest rise from a minimum to a later saddle. Each method takes its own largest such value, among the sound states that it calculated, so in RPBE it's from intermediate 1 to saddle 3.", "eV": {"r²SCAN+rVV10": 0.92, "rev-vdW-DF2": 0.91, "RPBE": 0.94}, "agreement": "The slab's 2 methods with dispersion span 0.01 eV, or 1% of r²SCAN+rVV10's value.", "zero_point_term_to_add_eV": {"r²SCAN+rVV10": 0.0}}, {"quantity": "reverse barrier", "definition": "The energy of saddle 3 less that of the path's end. It's the largest such rise on the way back from the path's end, from a minimum that has the new bond, and before any clearly lower one that lacks it.", "eV": {"r²SCAN+rVV10": 0.02, "rev-vdW-DF2": 0.01, "RPBE": 0.04}, "agreement": "The slab's 2 methods with dispersion span 0.01 eV.", "zero_point_term_to_add_eV": {"r²SCAN+rVV10": 0.0}}, {"quantity": "largest rise", "definition": "Each method's own largest rise from one state to a later one, between the reactants and the products, among the states that it calculated. In r²SCAN+rVV10 it's from the surface before the step to the products apart.", "eV": {"r²SCAN+rVV10": 4.15, "rev-vdW-DF2": 3.19, "RPBE": 1.51}, "agreement": "The slab's 2 methods with dispersion span 0.96 eV, or 23% of r²SCAN+rVV10's value.", "zero_point_term_to_add_eV": {"r²SCAN+rVV10": 0.0}}, {"quantity": "reaction energy", "definition": "The energy of the products apart less that of the surface before the step. It's negative where the step releases energy. The surface after is the lowest of 3 relaxed forms.", "eV": {"r²SCAN+rVV10": 4.15, "rev-vdW-DF2": 3.19, "RPBE": 1.48}, "agreement": "The slab's 2 methods with dispersion agree on the sign, and span 0.96 eV, or 23% of r²SCAN+rVV10's value. RPBE, without dispersion, has the same sign as r²SCAN+rVV10.", "zero_point_term_to_add_eV": {"r²SCAN+rVV10": 0.0}}, {"quantity": "reaction energy before anything leaves", "definition": "The energy of the path's end less that of the surface before the step. The path's end may not be the adsorbed product's lowest form.", "eV": {"r²SCAN+rVV10": 0.9, "rev-vdW-DF2": 0.91, "RPBE": 0.87}, "agreement": "The slab's 2 methods with dispersion agree on the sign, and span 0.01 eV, or 1% of r²SCAN+rVV10's value. RPBE, without dispersion, has the same sign as r²SCAN+rVV10.", "zero_point_term_to_add_eV": {"r²SCAN+rVV10": 0.0}}, {"quantity": "desorption energy of what leaves", "definition": "The energy of the products apart less that of the path's end. It includes the surface's relaxation afterwards, and no barrier to it was searched for. The path's end may not be the adsorbed product's lowest form.", "eV": {"r²SCAN+rVV10": 3.25, "rev-vdW-DF2": 2.28, "RPBE": 0.61}, "agreement": "The slab's 2 methods with dispersion agree on the sign, and span 0.97 eV, or 30% of r²SCAN+rVV10's value. RPBE, without dispersion, has the same sign as r²SCAN+rVV10.", "zero_point_term_to_add_eV": {"r²SCAN+rVV10": 0.0}}, {"quantity": "reaction energy to the lowest adsorbed product found", "definition": "The energy of the lowest adsorbed product found, less that of the surface before the step. It came from a later check, which compared the minima that DFT had already met with any new ones that a learned potential proposed and DFT relaxed. No path to it is given. In it the adatom is on 4 terrace atoms, and has O at 1.80 Å (on 1 terrace atom), F at 1.90 Å (clear of the terrace), F at 1.97 Å (on 1 terrace atom), F at 1.97 Å (on 1 terrace atom) and F at 2.19 Å (on 1 terrace atom).", "eV": {"r²SCAN+rVV10": 0.8, "rev-vdW-DF2": 0.82, "RPBE": 0.81}, "agreement": "The slab's 2 methods with dispersion agree on the sign, and span 0.02 eV, or 2% of r²SCAN+rVV10's value. RPBE, without dispersion, has the same sign as r²SCAN+rVV10."}, {"quantity": "desorption energy from the lowest adsorbed product found", "definition": "The energy of the products apart less that of this adsorbed product. No barrier to it was searched for.", "eV": {"r²SCAN+rVV10": 3.35, "rev-vdW-DF2": 2.36, "RPBE": 0.67}, "agreement": "The slab's 2 methods with dispersion agree on the sign, and span 0.99 eV, or 30% of r²SCAN+rVV10's value. RPBE, without dispersion, has the same sign as r²SCAN+rVV10."}], "rate_constants": {"about": "log₁₀ of rates in s⁻¹ over one saddle at one site, by harmonic transition-state theory. Each takes its method's energies, and r²SCAN+rVV10's quantum vibrations of the atoms that the zero-point terms cover, with those under 50 cm⁻¹ raised to that. The spread is that of the methods with dispersion. It isn't the whole error, since tunnelling, other paths, anharmonic motion and the other atoms' entropy are left out. None is given where a barrier is too low for the theory, or from a molecule that the method binds by under 3kT. They haven't been checked against measurements, and aren't rates of growth or etching.", "tables": [{"of": "From the surface before the step over saddle 3. The products lie above this saddle, so the whole step can be far slower.", "rates": [{"celsius": 25, "log10_per_second": {"r²SCAN+rVV10": -3.2, "rev-vdW-DF2": -3.1, "RPBE": -3.2}, "spread_in_decades": 0.1}, {"celsius": 250, "log10_per_second": {"r²SCAN+rVV10": 3.4, "rev-vdW-DF2": 3.5, "RPBE": 3.5}, "spread_in_decades": 0.1}, {"celsius": 600, "log10_per_second": {"r²SCAN+rVV10": 7.0, "rev-vdW-DF2": 7.0, "RPBE": 7.0}, "spread_in_decades": 0.0}]}]}, "notes": ["In the surface after the step the other adsorbed F atoms are in the lowest arrangement that was relaxed for this record, so the energies to the gas include their rearranging."], "states": {"about": "All of these are r²SCAN+rVV10's, unless a key names another method. An atom's number is its place in the cell, and a bonded neighbour is any atom within about 1.3 times the sum of the covalent radii, which at a saddle can be a mere contact. Energies count from the surface before the step, with any arriving gas far away. An imaginary wavenumber is from DFT's curvature along a direction that the optimiser's model gave, so its size is a lower limit. Where a molecule has no bound empty level, its LUMO is a state of its box. A d band's centre is taken from 10 eV below the Fermi level to 5 eV above. The dipole is the whole cell's, and is positive where its positive end is on top.", "in_order": [{"state": "the surface before the step", "is": "a minimum", "energy_eV": 0.0, "lengths_Å": {"W65–F72": 4.02, "W55–F72": 2.1, "W59–F72": 4.17}, "bonded_neighbours_Å": {"W55": "F72 2.10, 10 W at 2.56 to 3.16", "W59": "F71 2.06, F76 2.11, 9 W at 2.56 to 3.18", "W65": "O66 1.84, F67 1.86, F68 2.00, F69 2.00, W54 2.54, W49 2.82, W50 3.07, W53 3.10", "F72": "W55 2.10, W51 2.14"}, "bader_charges_e": {"W55": 0.34, "W59": 0.55, "W65": 1.88, "F72": -0.72}, "work_function_eV": 5.69, "d_band_centres_from_the_fermi_level_eV": {"W55": -0.3, "W59": -0.38, "W65": -0.74}, "dipole_e_Å": -0.37}, {"state": "the path's start", "is": "a minimum", "energy_eV": 0.0, "lengths_Å": {"W65–F72": 4.02, "W55–F72": 2.1, "W59–F72": 4.17}}, {"state": "saddle 1", "is": "a saddle", "energy_eV": 0.19, "lengths_Å": {"W65–F72": 3.93, "W55–F72": 1.94, "W59–F72": 3.75}, "angles_deg": {"W55–F72–W65": 81, "W59–F72–W65": 76}, "imaginary_wavenumber_per_cm": 117, "bonded_neighbours_Å": {"W55": "F72 1.94, 10 W at 2.59 to 3.19", "W59": "F71 2.06, F76 2.11, 10 W at 2.59 to 3.44", "W65": "O66 1.84, F67 1.86, F69 2.00, F68 2.00, W54 2.54, W49 2.83, W50 3.08, W53 3.11", "F72": "W55 1.94"}, "bader_charges_e": {"W55": 0.51, "W59": 0.55, "W65": 1.88, "F72": -0.68}, "work_function_eV": 5.75, "dipole_e_Å": -0.41, "other_bonds_since_the_reactants": "W51–F72 parted"}, {"state": "intermediate 1", "is": "a minimum", "energy_eV": 0.1, "lengths_Å": {"W65–F72": 3.7, "W55–F72": 1.89, "W59–F72": 3.36}, "bonded_neighbours_Å": {"W55": "F72 1.89, 10 W at 2.65 to 3.24", "W59": "F71 2.06, F76 2.11, 10 W at 2.65 to 3.42", "W65": "O66 1.84, F67 1.86, F69 1.99, F68 2.00, W54 2.54, W49 2.84, W50 3.08, W53 3.11", "F72": "W55 1.89"}, "bader_charges_e": {"W55": 0.58, "W59": 0.56, "W65": 1.89, "F72": -0.64}, "work_function_eV": 5.78, "dipole_e_Å": -0.43, "other_bonds_since_the_reactants": "W51–F72 parted"}, {"state": "saddle 2", "is": "a saddle", "energy_eV": 0.32, "lengths_Å": {"W65–F72": 3.59, "W55–F72": 1.96, "W59–F72": 2.55}, "angles_deg": {"W55–F72–W65": 93, "W59–F72–W65": 100}, "imaginary_wavenumber_per_cm": 130, "bonded_neighbours_Å": {"W55": "F72 1.96, 10 W at 2.63 to 3.17", "W59": "F71 2.06, F76 2.13, F72 2.55, 9 W at 2.63 to 3.15", "W65": "O66 1.83, F67 1.86, F69 2.00, F68 2.00, W54 2.55, W49 2.84, W50 3.08, W53 3.10", "F72": "W55 1.96, W59 2.55"}, "bader_charges_e": {"W55": 0.48, "W59": 0.63, "W65": 1.89, "F72": -0.68}, "work_function_eV": 5.74, "dipole_e_Å": -0.41, "other_bonds_since_the_reactants": "W51–F72 parted"}, {"state": "intermediate 2", "is": "a minimum", "energy_eV": 0.25, "lengths_Å": {"W65–F72": 3.64, "W55–F72": 2.05, "W59–F72": 2.18}, "other_bonds_since_the_reactants": "W64–F76 formed, and W51–F72 parted"}, {"state": "saddle 3", "is": "a saddle", "energy_eV": 0.92, "lengths_Å": {"W65–F72": 2.14, "W55–F72": 2.76, "W59–F72": 3.17}, "angles_deg": {"W55–F72–W65": 125, "W59–F72–W65": 137}, "imaginary_wavenumber_per_cm": 61, "bonded_neighbours_Å": {"W55": "10 W at 2.63 to 3.11", "W59": "F71 2.07, F76 2.12, 10 W at 2.67 to 3.38", "W65": "O66 1.80, F67 1.88, F68 2.01, F69 2.05, F72 2.14, W54 2.60, W49 2.78, W53 3.02, W50 3.13", "F72": "W65 2.14, W54 2.16"}, "bader_charges_e": {"W55": 0.11, "W59": 0.53, "W65": 2.16, "F72": -0.71}, "work_function_eV": 5.92, "dipole_e_Å": -0.52, "other_bonds_since_the_reactants": "W54–F72 formed, and W51–F72 parted"}, {"state": "the path's end", "is": "a minimum", "energy_eV": 0.9, "lengths_Å": {"W65–F72": 2.05, "W55–F72": 3.17, "W59–F72": 3.32}, "bonded_neighbours_Å": {"W55": "10 W at 2.62 to 3.09", "W59": "F71 2.07, F76 2.12, 10 W at 2.65 to 3.38", "W65": "O66 1.79, F67 1.89, F68 1.99, F72 2.05, F69 2.05, W54 2.68, W49 2.70, W53 2.98, W50 3.12", "F72": "W65 2.05, W54 2.17"}, "bader_charges_e": {"W55": 0.08, "W59": 0.53, "W65": 2.23, "F72": -0.7}, "work_function_eV": 6.03, "dipole_e_Å": -0.59, "other_bonds_since_the_reactants": "W54–F72 formed, and W51–F72 parted"}, {"state": "the surface after the step", "is": "a minimum", "bonded_neighbours_Å": {"W55": "F76 2.11, 10 W at 2.58 to 3.19", "W59": "F78 2.11, 10 W at 2.58 to 3.19"}, "bader_charges_e": {"W55": 0.27, "W59": 0.27}, "work_function_eV": 5.33, "dipole_e_Å": -0.14}, {"state": "the leaving gas", "is": "a molecule of WOF₄", "lengths_Å": {"W65–F72": 1.85}, "bonded_neighbours_Å": {"W65": "O66 1.68, F72 1.85, F67 1.85, F69 1.85, F68 1.85", "F72": "W65 1.85"}, "bader_charges_e": {"W65": 3.23, "F72": -0.61}, "homo_lumo_gap_eV": {"r²SCAN+rVV10": 5.48}}]}, "structures": {"about": "Positions in Å of the reacting groups and the atoms that hold them, with the vacuum along +z. The minima and saddles are r²SCAN+rVV10's. The slab is periodic in its plane, so two bonded atoms may be printed a cell apart.", "the path's start": "W49 3.64 5.15 12.63; W50 2.75 7.77 12.62; W51 1.85 10.43 12.63; W53 6.38 5.12 12.68; W54 5.47 7.71 12.55; W55 4.58 10.25 12.62; W59 7.13 10.25 12.74; W65 4.69 6.69 14.74; O66 3.62 5.21 14.61; F67 5.41 7.75 16.10; F68 6.23 5.42 14.88; F69 2.98 7.73 14.82; F72 3.25 10.41 14.25", "saddle 1": "W49 3.64 5.15 12.63; W50 2.75 7.81 12.63; W51 1.83 10.40 12.56; W53 6.38 5.11 12.68; W54 5.47 7.72 12.54; W55 4.56 10.26 12.70; W59 7.16 10.25 12.71; W65 4.70 6.71 14.74; O66 3.63 5.23 14.61; F67 5.44 7.76 16.09; F68 6.23 5.43 14.87; F69 2.99 7.75 14.84; F72 3.86 10.55 14.49", "saddle 2": "W49 3.63 5.16 12.63; W50 2.77 7.84 12.67; W51 1.88 10.38 12.55; W53 6.40 5.10 12.67; W54 5.48 7.68 12.52; W55 4.56 10.31 12.68; W59 7.18 10.23 12.73; W65 4.73 6.69 14.75; O66 3.65 5.21 14.61; F67 5.51 7.69 16.10; F68 6.26 5.39 14.86; F69 3.04 7.74 14.87; F72 5.34 10.22 14.48", "saddle 3": "W49 3.64 5.15 12.62; W50 2.76 7.82 12.65; W51 1.85 10.38 12.55; W53 6.34 5.11 12.70; W54 5.52 7.74 12.61; W55 4.54 10.30 12.57; W59 7.21 10.27 12.68; W65 4.69 6.55 14.77; O66 3.50 5.21 14.66; F67 5.23 6.93 16.53; F68 6.23 5.26 14.86; F69 2.98 7.69 14.80; F72 5.32 8.59 14.59", "the path's end": "W49 3.62 5.14 12.61; W50 2.79 7.81 12.68; W51 1.86 10.38 12.55; W53 6.33 5.12 12.69; W54 5.52 7.75 12.63; W55 4.55 10.32 12.55; W59 7.19 10.27 12.70; W65 4.63 6.40 14.77; O66 3.39 5.11 14.68; F67 4.88 6.60 16.63; F68 6.24 5.25 14.89; F69 3.00 7.66 14.81; F72 5.53 8.24 14.74"}, "run_times": ["search for an adatom's site with the learned potential PET-MAD and D3(BJ), 2 runs (78 atoms): 735 to 814 s each on 16 vCPUs (AMD EPYC).", "r²SCAN+rVV10 relaxation, with the learned potential PET-MAD choosing the steps, 14 runs (72 to 78 atoms): 94 to 1,445 s each on 16 vCPUs (AMD EPYC, AMD EPYC 9755, Intel Xeon).", "r²SCAN+rVV10 single point, with a search for lower electronic states, 25 runs (72 to 78 atoms): 546 to 1,616 s each on 16 vCPUs (AMD EPYC, AMD EPYC 9755, Intel Xeon).", "r²SCAN+rVV10 relaxations of a molecule in the DFT code, from several shapes and spins (6 atoms): 138 s on 8 vCPUs (AMD EPYC).", "starts for a second search with the learned potential PET-MAD and D3(BJ), 2 runs (78 atoms): 215 to 511 s each on 8 vCPUs (AMD EPYC).", "searches for saddles and their ends with a learned potential, and not DFT, 7 runs (78 atoms): 63 to 134 s each on one shared H100.", "single points on a second search's paths with the learned potential PET-MAD and D3(BJ), 2 runs (78 atoms): 55 to 66 s each on 4 vCPUs (Intel Xeon).", "search for the step's paths with the learned potential PET-MAD and D3(BJ), 2 runs (78 atoms): 1,085 to 1,627 s each on 16 vCPUs (AMD EPYC).", "r²SCAN+rVV10 search for saddles and their ends in the DFT code, with the learned potential PET-MAD choosing the steps, 2 runs (78 atoms): 5,015 to 5,695 s each on 16 vCPUs (AMD EPYC, AMD EPYC 9755).", "relaxations with the learned potential PET-MAD and D3(BJ) (72 atoms): 470 s on 8 vCPUs (AMD EPYC).", "r²SCAN+rVV10 relaxation of a molecule in the DFT code, with the learned potential PET-MAD choosing the steps, 2 runs (6 atoms): 38 s each on 8 vCPUs (AMD EPYC, Intel Xeon).", "r²SCAN+rVV10 single point of a molecule in the DFT code, with a search for lower electronic states, 2 runs (6 atoms): 41 to 53 s each on 8 vCPUs (AMD EPYC, Intel Xeon).", "rev-vdW-DF2 single point of a molecule in the DFT code, with a search for lower electronic states (6 atoms): 22 s on 8 vCPUs (Intel Xeon).", "RPBE single point of a molecule in the DFT code, with a search for lower electronic states (6 atoms): 20 s on 8 vCPUs (AMD EPYC).", "rev-vdW-DF2 single point, with a search for lower electronic states, 4 runs (78 atoms): 246 to 708 s each on 16 vCPUs (AMD EPYC, AMD EPYC 9755).", "RPBE single point, with a search for lower electronic states, 4 runs (78 atoms): 266 to 837 s each on 16 vCPUs (AMD EPYC, AMD EPYC 9755).", "rev-vdW-DF2 single points on 4 structures in the DFT code, with a search for lower electronic states (78 atoms): 1,473 s on 16 vCPUs (AMD EPYC).", "RPBE single points on 4 structures in the DFT code, with a search for lower electronic states (78 atoms): 1,239 s on 16 vCPUs (AMD EPYC).", "r²SCAN+rVV10 force constants by finite differences in the DFT code, 11 runs (72 to 78 atoms): 460 to 5,377 s each on 16 vCPUs (AMD EPYC, AMD EPYC 9755, Intel Xeon Platinum 8259CL).", "r²SCAN+rVV10 force constants by finite differences in the DFT code (6 atoms): 133 s on 8 vCPUs (Intel Xeon).", "search for paths from an adatom's other sides with the learned potential PET-MAD and D3(BJ) (78 atoms): 901 s on 16 vCPUs (AMD EPYC).", "relaxations with a learned potential, and not DFT (78 atoms): 1 s on one shared H100.", "r²SCAN+rVV10 rough relaxation of a proposed saddle across its mode in the DFT code, with the learned potential PET-MAD choosing the steps, 3 runs (78 atoms): 229 to 353 s each on 16 vCPUs (AMD EPYC 9755).", "r²SCAN+rVV10 rough relaxation of a proposed minimum in the DFT code, with the learned potential PET-MAD choosing the steps, 2 runs (78 atoms): 330 to 359 s each on 16 vCPUs (AMD EPYC 9755).", "rev-vdW-DF2 single points on 5 structures in the DFT code, with a search for lower electronic states (78 atoms): 3,359 s on 16 vCPUs (AMD EPYC 9755).", "RPBE single points on 5 structures in the DFT code, with a search for lower electronic states (78 atoms): 4,761 s on 16 vCPUs (Intel Xeon Platinum 8259CL)."]}